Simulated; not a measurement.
{"formula": "MgGa3Al", "space_group": "Cmce", "property": "relaxed structure and formation energy", "method": {"name": "r²SCAN", "program": "dft", "known_error": "On alloys and other crystals with few anions or none in our tests, it missed measured formation enthalpies by 0.05 eV per atom and volumes by 1.5% on average. Its competing phases and elements may have used any of our builds. Put on one zero, their energies agreed within 0.13 meV per atom in nine of ten, but about one magnetic run in fifty ended in another state."}, "notes": ["A learned potential took the relaxation's first steps, and DFT finished it. No distortion of lower symmetry was looked for, except any that an order of spins or orbitals brings, so the crystal may be unstable against one.", "The hull is built from a list of measured and predicted phases of these elements, in the same method. Most of those were relaxed by a learned potential and then loosely by DFT, which in a few left the potential's cell as it was.", "The states at the Fermi level are averaged over about 0.1 eV.", "A label such as Ga1 counts that element's sites, in the structure's order.", "The formation energy is relative to hcp Mg, α-Ga and fcc Al.", "Our list of phases has no other structure of this formula, so none was compared."], "structure": {"cell": {"a": 9.258, "b": 10.587, "c": 7.476}, "sites": [["Mg", "8f", 0, 0.2264, 0.1011], ["Ga", "8f", 0, 0.0373, 0.8356], ["Ga", "16g", 0.1666, 0.1071, 0.3926], ["Al", "8e", 0.25, 0.3612, 0.25]], "relaxed_in": "r²SCAN", "before_relaxation": {"source": "a calculated one from the Alexandria database", "space_group": "Cmce", "cell": {"a": 9.387, "b": 10.995, "c": 7.362}, "sites": [["Mg", "8f", 0, 0.2202, 0.0953], ["Ga", "8f", 0, 0.0369, 0.8264], ["Ga", "16g", 0.1673, 0.1073, 0.3973], ["Al", "8e", 0.25, 0.3542, 0.25]]}}, "values": {"formation_energy_eV_per_atom": 0.016, "energy_above_hull_meV_per_atom": 112, "cohesive_energy_eV_per_atom": 2.75, "band_gap_eV": 0.0, "states_at_fermi_level_per_eV_per_atom": 0.31, "unenhanced_sommerfeld_coefficient_mJ_per_K2_per_mol_of_atoms": 0.74, "density_g_per_cm3": 4.72, "volume_Å3_per_atom": 18.32, "magnetic_order": "none", "dimensions_of_bonding": 3, "is_polar": false, "nearest_neighbours_Å": {"Ga–Ga": 2.58, "Ga–Al": 2.63, "Mg–Ga": 2.81}, "neighbours": {"Mg": "9 Ga at 2.81 to 3.34 Å and 2 Al at 2.94 Å", "Ga1": "3 Ga (1 at 2.58 and 2 at 2.76 Å), 2 Al at 2.63 Å and 3 Mg (1 at 2.82, 1 at 2.83 and 1 at 3.05 Å)", "Ga2": "4 Ga at 2.63 to 3.08 Å, 3 Al (1 at 2.80, 1 at 2.92 and 1 at 2.99 Å) and 3 Mg (1 at 2.81, 1 at 2.95 and 1 at 3.34 Å)", "Al": "8 Ga at 2.63 to 2.99 Å and 2 Mg at 2.94 Å"}, "shortest_distances_of_other_pairs_Å": {"Mg–Mg": 3.77}, "lowest_mixture_of_other_formulas": [{"formula": "Mg2Ga5", "space_group": "I4/mmm", "share_of_atoms": 0.7, "formation_energy_eV_per_atom": -0.137, "structure_is_from": "the Materials Project"}, {"formula": "Al", "share_of_atoms": 0.2}, {"formula": "Ga", "share_of_atoms": 0.1}], "energy_above_that_mixture_meV_per_atom": 112}, "notes_on_the_results": {"notes": ["No moments survive from a start with parallel spins."]}, "run_times": {"relaxation_and_ground_state": ["The learned potential PET-MAD, first guess at the structure, which DFT may not use (20 atoms): 12 s on 4 vCPUs (AMD EPYC).", "r²SCAN single point, 2 runs (20 atoms): 15 s (96 k-points, light settings) and 32 s (32 k-points, spin-polarised) on 4 vCPUs (Intel Xeon).", "r²SCAN single point, 2 runs (20 atoms): 9 s (96 k-points, spin-polarised, light settings) and 12 s (240 k-points) on 16 vCPUs.", "r²SCAN relaxation (20 atoms, 120 k-points, 11 steps): 26 s on 16 vCPUs (AMD EPYC).", "r²SCAN single point with band energies (20 atoms, 144 k-points, bands at 123 k-points): 19 s on 16 vCPUs (AMD EPYC).", "Together these used 22 vCPU-minutes."]}}